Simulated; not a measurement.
{"formula": "Sr5Si3", "space_group": "I4/mcm", "property": "Seebeck coefficient against doping and temperature", "of": {"carriers": "electrons"}, "method": {"name": "Boltzmann equation at a constant relaxation time, on HSE06's bands with spin–orbit coupling, as our own script fitted them to its levels and r²SCAN's", "program": "The DFT code and BoltzTraP2 26.3.1", "known_error": "In our tests on five undoped semimetals at 300 K, it had the wrong sign in two, and missed the measured coefficients by 8 to 79 μV/K, while it gave another, Fe₂VAl, a false gap of about 1 eV. In later tests with the DFT code on ScAs and WSi₂, whose bands overlap by over 1 eV, it had the right signs, and missed their small coefficients by up to 7 μV/K. Our only test on a doped crystal whose bands overlap by over 0.1 eV in r²SCAN was Cu₃SbSe₄, which is really a semiconductor, and there it missed measured coefficients by up to 370 μV/K."}, "notes": ["BoltzTraP2 interpolated the bands from 519 k-points that symmetry leaves distinct, and misses further points near the edges by about 2 meV.", "Each mass is that of one parabolic band with as many electrons and the same conductivity or Seebeck coefficient. Those are of the electrons alone, and count the undoped crystal's own among them.", "The values without an axis are for grains of all orientations side by side.", "While one sign of carrier conducts, the coefficient depends on how the relaxation time changes with energy, and not on its length. The second set of values has scattering in proportion to the density of states, which in doped crystals missed measurements by more, nearly always falling short, and sometimes had the wrong sign. Among undoped semimetals it had the measured sign in CoSi, NbP, NbAs, TaAs and ScAs, but on r²SCAN's bands not in Fe₂VAl.", "Doping only moves the Fermi level in the static crystal's bands, which is crude at 10²¹ per cm³. Phonon drag and polarons are left out, and whether the crystal can be so doped or so heated isn't calculated."], "caution": "Some of these results are doubtful; see the notes after them.", "structure": {"cell": {"a": 8.096, "c": 15.789}, "sites": [["Sr", "4c", 0, 0, 0], ["Sr", "16l", 0.181, 0.681, 0.1398], ["Si", "4a", 0, 0, 0.25], ["Si", "8h", 0.3926, 0.8926, 0]], "relaxed_in": "r²SCAN", "starting_structure": "a measured one from the Crystallography Open Database"}, "values": {"net_doping_per_cm3": [1e+18, 1e+19, 1e+20, 1e+21], "seebeck_coefficient_microvolt_per_K": {"300 K": [41, 38, 5, -27], "600 K": [23, 22, 1, -49], "900 K": [1, 0, -13, -61]}, "seebeck_coefficient_with_scattering_by_density_of_states_microvolt_per_K": {"300 K": [-17, -18, -24, -22], "600 K": [-17, -18, -23, -34], "900 K": [-35, -35, -38, -39]}, "seebeck_coefficient_by_axis_microvolt_per_K": {"a": {"300 K": [56, 53, 13, -28], "600 K": [35, 33, 9, -50], "900 K": [7, 6, -8, -61]}, "c": {"300 K": [-29, -29, -24, -22], "600 K": [-42, -42, -43, -42], "900 K": [-35, -36, -42, -60]}}, "conductivity_over_relaxation_time_1e18_per_ohm_m_s": {"300 K": [14, 14, 13, 40], "600 K": [18, 18, 18, 39], "900 K": [23, 23, 23, 39]}, "conductivity_over_relaxation_time_by_axis_1e18_per_ohm_m_s": {"a": {"300 K": [17, 17, 15, 52], "600 K": [23, 23, 22, 51], "900 K": [29, 29, 29, 50]}, "c": {"300 K": [7.5, 7.6, 8.3, 16], "600 K": [8.1, 8.1, 8.7, 17], "900 K": [9.5, 9.5, 9.9, 17]}}, "undoped_seebeck_coefficient_microvolt_per_K": {"300 K": 41, "600 K": 24, "900 K": 1}, "undoped_seebeck_coefficient_with_scattering_by_density_of_states_microvolt_per_K": {"300 K": -17, "600 K": -17, "900 K": -35}, "undoped_seebeck_coefficient_by_axis_microvolt_per_K": {"a": {"300 K": 56, "600 K": 35, "900 K": 7}, "c": {"300 K": -29, "600 K": -42, "900 K": -35}}, "undoped_conductivity_over_relaxation_time_1e18_per_ohm_m_s": {"300 K": 14, "600 K": 18, "900 K": 23}, "undoped_conductivity_over_relaxation_time_by_axis_1e18_per_ohm_m_s": {"a": {"300 K": 17, "600 K": 23, "900 K": 29}, "c": {"300 K": 7.5, "600 K": 8.0, "900 K": 9.5}}, "undoped_carriers_of_each_sign_per_cm3": {"300 K": 1e+20, "600 K": 1.7e+20, "900 K": 2.7e+20}, "fermi_level_above_the_conduction_band_bottom_eV": {"300 K": [0.24, 0.24, 0.27, 0.51], "600 K": [0.25, 0.26, 0.28, 0.5], "900 K": [0.27, 0.28, 0.29, 0.5]}, "conductivity_mass_in_electron_masses": {"300 K": [0.35, 0.35, 0.4, 0.71], "600 K": [0.46, 0.46, 0.49, 0.72], "900 K": [0.56, 0.56, 0.58, 0.74]}, "seebeck_mass_in_electron_masses": {"300 K": [0.41, 0.42, 0.5, 0.9], "600 K": [0.57, 0.57, 0.63, 0.86], "900 K": [0.69, 0.69, 0.72, 0.81]}, "highest_power_factor_over_relaxation_time_1e10_W_per_m_K2_s": {"300 K": 3.9, "600 K": 10, "900 K": 15}, "doping_at_that_power_factor_per_cm3": {"300 K": 5e+20, "600 K": 8e+20, "900 K": 1e+21}, "seebeck_coefficient_at_that_power_factor_microvolt_per_K": {"300 K": -40, "600 K": -57, "900 K": -62}, "overlap_of_these_bands_eV": 0.27}, "ground_state": {"method": "r²SCAN", "program": "dft", "energy_above_hull_meV_per_atom": 2, "magnetic_order": "none"}, "notes_on_the_results": {"notes": ["The bands are r²SCAN's, corrected by a fit to HSE06's own levels at 46 k-points. Near the edges the fit misses a point that is left out of it by about 11 meV, on average.", "The bands have an overlap of 0.27 eV, against an overlap of 0.32 eV in r²SCAN with spin–orbit coupling. A narrow gap or an overlap can change much with the method, and these results with it. HSE06 was made self-consistent on a thin k-mesh, which can widen a narrow gap by about 0.05 eV.", "Within 0.3 eV of their bottom, the conduction bands have minima at Γ (one valley) and at the zone-boundary point k = (0, 0, 1) (one valley, 0.21 eV higher). Here k is in the reciprocal axes of the conventional cell. Valleys with a barrier of under 15 meV between them count as one.", "If the real crystal has a gap, even HSE06 may leave it too narrow or closed, since the structure was relaxed without one, which can move the bonds that set it.", "The undoped crystal's own electrons and holes change the coefficient by 10 μV/K or more up to 10²⁰ per cm³ at 300 K, up to 10²⁰ at 600 K and up to 10²⁰ at 900 K, and the second set's often at heavier doping and lower temperature too. Those values, of which some even have their sign reversed, hang on the overlap, and on giving electrons and holes the same relaxation time.", "The undoped values hang on the overlap, and the coefficient above all on the assumption that electrons and holes have the same relaxation time. At 300, 600 and 900 K the two sets disagree even in its sign, so the bands alone don't settle it.", "The highest power factor is sought among the dopings of 10¹⁷ to 10²¹ per cm³ that give the coefficient the carriers' own sign, and leave the Fermi level within 0.5 eV of the overlap. At 300, 600 and 900 K its coefficient is under 100 μV/K in size, so the carriers' own conduction of heat would leave a poor thermoelectric."]}, "run_times": {"this_property": ["r²SCAN+SOC single point with band energies, 11 runs (16 atoms, 5×5×5 k-mesh): from 23 s (bands at 4 k-points) to 2.1 min (bands at 82 k-points) on 16 vCPUs, summing to 13 min.", "Gaussian-process model of a hybrid's correction to the bands, 4 runs: 4 to 5 s each on 4 vCPUs (AMD EPYC), summing to 19 s.", "HSE06+SOC single point with band energies, 3 runs (16 atoms, 2×2×2 k-mesh, light settings): from 14 min (bands at 12 k-points) to 21 min (bands at 18 k-points) on 32 vCPUs (AMD EPYC), summing to 49 min.", "BoltzTraP2, band interpolation and Boltzmann transport (16 atoms, 14 bands, 519 irreducible k-points): 8 s on 4 vCPUs (AMD EPYC).", "BoltzTraP2, band interpolation and search for valleys (16 atoms, 14 bands, 519 irreducible k-points): 6 s on 4 vCPUs (AMD EPYC).", "Together these used 29 vCPU-hours."]}}